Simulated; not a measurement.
{"formula": "Li4NiSi2O7", "space_group": "P1", "property": "orbital make-up of the electronic states", "method": {"name": "r²SCAN+U (U = 2.4 eV on Ni), with Löwdin's projections of the states", "program": "our DFT code", "known_error": "In our tests on eleven compounds of Cr to Ni, VASP's U, which acts on other orbitals than our DFT code's, gave the d states 1 to 9 points more of the valence edge, in one made the lowest empty state another band's, and moved the d states' centre up by up to 0.4 eV and the anion's p down by up to 0.6 in the five where those were compared, while another choice of orbitals often changes a share by 10 to 60% of itself."}, "notes": ["Our DFT code projects the states on free atoms' orbitals, made orthogonal by Löwdin's method, and our own script averages over energy, so counts and shares are approximate.", "A shell's centre is the mean energy of the middle 80% of its filled states, over all its element's atoms, and its marks are the means around their 10% and 90% points. Its count includes its share of the bonds, so a formally empty shell has one too.", "What a shell has below the lowest energy that is counted, as in the 2s bands of N, O and F, is left out, so its count can be short.", "Energies are from the valence-band top, and states are counted down to −12 eV. A shell may have gaps between its marks, so its centre is a mean and needn't be a level. Weight in a distant band can pull a mark far out, and the centre too.", "The U lowers the filled states of the shell that it acts on and raises the empty ones, so these figures depend on its size.", "The shares of the highest filled and the lowest empty state are means over any states that are degenerate with them. Those within 0.3 eV can differ, since a flatter band nearby can outweigh that state.", "The rest of the states lies in shells that aren't named, such as most elements' outer s, or in no orbital, as between the atoms. Most metals' empty p shells aren't projected on, so their neighbours' counts and shares take in part of that weight.", "The remaining notes are on the crystal's structure and ground state.", "In our tests on oxides of divalent Mn or Ni, the gap in r²SCAN with a U was mostly too narrow, by up to 1.8 eV.", "r²SCAN+U can choose the wrong magnetic order, or give one to a crystal that really has none."], "caution": "The crystal's structure or ground state is in some doubt; see the notes after the results.", "structure": {"cell": {"a": 4.449, "b": 5.204, "c": 6.704, "alpha": 98.72, "beta": 91.49, "gamma": 114.73}, "sites": [["Li", "1a", 0, 0, 0], ["Li", "1a", 0.1281, 0.2699, 0.4215], ["Li", "1a", 0.4226, 0.863, 0.2958], ["Li", "1a", 0.5796, 0.1521, 0.7072], ["Ni", "1a", 0.3083, 0.6005, 0.8651], ["Si", "1a", 0.7204, 0.4146, 0.1417], ["Si", "1a", 0.8801, 0.7164, 0.5647], ["O", "1a", 0.0538, 0.6701, 0.0839], ["O", "1a", 0.2047, 0.9735, 0.5101], ["O", "1a", 0.4215, 0.3052, 0.9596], ["O", "1a", 0.6057, 0.5627, 0.353], ["O", "1a", 0.7005, 0.834, 0.7406], ["O", "1a", 0.7855, 0.1502, 0.195], ["O", "1a", 0.9644, 0.4627, 0.6315]], "relaxed_in": "r²SCAN+U (U = 2.4 eV on Ni)", "starting_structure": "a calculated one from the Materials Project"}, "values": {"filled_shells": {"Ni 3d": {"electrons_per_atom": 8.2, "centre_eV": -2.54, "lower_mark_eV": -5.0, "upper_mark_eV": -0.4}, "Si 3p": {"electrons_per_atom": 0.9, "centre_eV": -4.11, "lower_mark_eV": -5.9, "upper_mark_eV": -1.9}, "O 2p": {"electrons_per_atom": 5.2, "centre_eV": -2.5, "lower_mark_eV": -5.3, "upper_mark_eV": -0.6}}, "shares_within_0.3_eV_of_the_valence_band_top_percent": {"O 2p": 68, "Ni 3d": 29, "Si 3p": 1, "the rest": 2}, "shares_within_0.3_eV_of_the_conduction_band_bottom_percent": {"Ni 3d": 86, "O 2p": 8, "Si 3p": 2, "the rest": 4}, "shares_of_the_highest_filled_state_percent": {"O 2p": 78, "Ni 3d": 20, "Si 3p": 1, "the rest": 2}, "shares_of_the_lowest_empty_state_percent": {"Ni 3d": 85, "O 2p": 7, "Si 3p": 3, "the rest": 5}}, "ground_state": {"method": "r²SCAN+U", "program": "our DFT code", "energy_above_hull_meV_per_atom": 45, "magnetic_order": "antiferromagnetic"}, "notes_on_the_results": {"notes": ["The remaining notes are on the crystal's structure and ground state.", "Another structure of this formula, one from the Materials Project in space group Cc, lies 9 meV per atom below the crystal.", "The electrons with a U may settle in several states, and this is the lowest that a search found in this cell."]}, "run_times": {"this_property": ["Our DFT code, r²SCAN+U single point with density of states (28 atoms, 80 k-points, 792-point k-mesh for the density of states, spin-polarised): 4.5 min on 16 vCPUs (Intel Xeon)."]}}